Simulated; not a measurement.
{"formula": "Li6CuB4O10", "space_group": "P-1", "property": "Bader charges", "method": {"name": "r²SCAN+U (U = 3 eV on Cu), with Bader's analysis of the density", "program": "our DFT code", "known_error": "In our tests on over 100 crystals, our DFT code's and VASP's mean charges of an element differed by 0.01 e in the median, and by about 0.3 e at most, in perchlorates, where our DFT code's match a calculation with all the electrons."}, "notes": ["Sites are numbered by element in the order of the structure's list, and are given only where an element's atoms differ by 0.05 e or more.", "A Bader charge is not an oxidation state: in a salt it's usually smaller, and in an alloy it also counts how the atoms share the space.", "Our own script averages the atoms' charges, and gives any maximum of the density on a bond between two like atoms of a non-metal or metalloid to those atoms.", "The remaining notes are on the crystal's structure and ground state.", "In our tests on ten oxides and oxychlorides of divalent Cu, the gap in r²SCAN with a U missed measured ones by 0.4 eV on average, and was from 1.0 too narrow to 0.4 too wide.", "r²SCAN+U can choose the wrong magnetic order, or give one to a crystal that really has none."], "caution": "The crystal's structure or ground state is in some doubt; see the notes after the results.", "structure": {"cell": {"a": 4.814, "b": 9.209, "c": 13.864, "alpha": 104.07, "beta": 96.19, "gamma": 94.65}, "sites": [["Li", "2i", 0.0453, 0.8042, 0.815], ["Li", "2i", 0.0641, 0.3786, 0.0325], ["Li", "2i", 0.0874, 0.0803, 0.8102], ["Li", "2i", 0.2127, 0.9395, 0.6317], ["Li", "2i", 0.3282, 0.1407, 0.4875], ["Li", "2i", 0.3689, 0.4321, 0.9138], ["Li", "2i", 0.3809, 0.1723, 0.3116], ["Li", "2i", 0.442, 0.5722, 0.6046], ["Li", "2i", 0.4935, 0.4049, 0.1969], ["Cu", "1a", 0, 0, 0], ["Cu", "2i", 0.2971, 0.3156, 0.67], ["B", "2i", 0.0821, 0.452, 0.3318], ["B", "2i", 0.1768, 0.6858, 0.4802], ["B", "2i", 0.2014, 0.658, 0.1835], ["B", "2i", 0.2746, 0.8936, 0.3317], ["B", "2i", 0.4136, 0.7746, 0.9946], ["B", "2i", 0.4616, 0.9992, 0.1475], ["O", "2i", 0.0276, 0.5882, 0.1], ["O", "2i", 0.0556, 0.2536, 0.546], ["O", "2i", 0.1139, 0.7834, 0.2499], ["O", "2i", 0.1621, 0.806, 0.9529], ["O", "2i", 0.1611, 0.024, 0.3571], ["O", "2i", 0.1866, 0.5253, 0.6962], ["O", "2i", 0.1914, 0.0323, 0.1337], ["O", "2i", 0.2208, 0.3416, 0.281], ["O", "2i", 0.2418, 0.5458, 0.4209], ["O", "2i", 0.3506, 0.9258, 0.7729], ["O", "2i", 0.3627, 0.7506, 0.563], ["O", "2i", 0.4374, 0.122, 0.9187], ["O", "2i", 0.4605, 0.6156, 0.2058], ["O", "2i", 0.469, 0.1281, 0.6253], ["O", "2i", 0.4708, 0.3535, 0.0422]], "relaxed_in": "r²SCAN+U (U = 3 eV on Cu)", "starting_structure": "a calculated one from the Materials Project"}, "values": {"mean_charges_e": {"Li": 0.9, "Cu": 1.22, "B": 2.41, "O": -1.63}, "charges_of_unlike_sites_e": {"O1": -1.66, "O2": -1.53, "O3": -1.67, "O4": -1.56, "O5": -1.67, "O6": -1.58, "O7": -1.56, "O8": -1.68, "O9": -1.68, "O10": -1.67, "O11": -1.67, "O12": -1.67, "O13": -1.55, "O14": -1.56, "O15": -1.67}, "mean_basin_volumes_Å3": {"Li": 3.1, "Cu": 10.4, "B": 1.5, "O": 16.1}}, "ground_state": {"method": "r²SCAN+U", "program": "our DFT code", "energy_above_hull_meV_per_atom": 8, "magnetic_order": "ferromagnetic", "kind_of_order_is_decided_in_this_method": false}, "notes_on_the_results": {"notes": ["The remaining notes are on the crystal's structure and ground state.", "The magnetic order is undecided, since the lowest states are too close to rank with confidence."]}, "run_times": {"this_property": ["Our DFT code, r²SCAN+U single point with Bader charges (63 atoms, 96 k-points, spin-polarised): 3.4 min on 16 vCPUs (AMD EPYC)."]}}